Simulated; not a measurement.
{"formula": "NaSnP", "space_group": "P3m1", "property": "refractive index and optical absorption", "method": {"name": "r²SCAN+rVV10 by independent particles, moved to HSE06's gap, without excitons, local fields, phonons or spin–orbit coupling", "program": "dft", "known_error": "In our tests on 54 crystals with direct gaps over 1.2 eV, it missed the refractive index measured below the gap by 3% on average, while Abbe numbers were about a quarter too high, and absorption near the edge was often only half the measured."}, "notes": ["Local fields would lower the index and the absorption most for light polarised perpendicular to its layers. In our tests on four layered semiconductors, that index less the one within the layers was 0.2 to 0.6 too high, so a large birefringence may be half the real one, and a small one many times too small or of the wrong sign.", "The onsets share the error of HSE06's gap. In our tests on 150 semiconductors to which it gave 1 to 4 eV, HSE06 missed the measured gap by 0.3 eV on average, and was up to about 1 eV too narrow in ionic ones."], "caution": "Some of these results are doubtful; see the notes after them.", "structure": {"cell": {"a": 3.879, "c": 5.833}, "sites": [["Na", "1a", 0, 0, 0], ["Sn", "1b", "1/3", "2/3", 0.451], ["P", "1c", "2/3", "1/3", 0.6773]], "relaxed_in": "r²SCAN+rVV10", "starting_structure": "a calculated one from the Alexandria database"}, "values": {"refractive_index_at_long_wavelengths": 3.07, "electronic_permittivity": 9.41, "refractive_index_at_589_nm": 3.96, "refractive_index_at_589_nm_by_polarisation": {"across c": 4.1, "along c": 3.68}, "birefringence_at_long_wavelengths": 0.391, "birefringence_at_589_nm": 0.421, "abbe_number": null, "onset_of_direct_absorption_at_1_per_μm_eV": 2.09, "onset_above_band_gap_eV": 0.95, "onset_of_direct_absorption_at_10_per_μm_eV": 2.28, "direct_absorption_at_589_nm_per_μm": 1.5, "efficiency_of_an_ideal_solar_cell_0.5_μm_thick_by_direct_absorption_percent": 10.4}, "ground_state": {"method": "r²SCAN+rVV10", "program": "dft", "energy_above_hull_meV_per_atom": 8, "magnetic_order": "none"}, "notes_on_the_results": {"notes": ["Every transition is moved up by 0.20 eV, which makes the least direct gap 1.93 eV, as in HSE06. The band gap in HSE06 is 1.14 eV, and without phonons nothing is absorbed between the two.", "The transition across r²SCAN+rVV10's least direct gap, at A, is allowed: its Kane energy 2|p|²/m is 2.95 eV, as a mean over polarisations (0.00 across c and 8.8 along c).", "Some polarisation reaches 1 per μm at 1.97 eV, and at 2.11 eV all of them do, a spread of 0.14 eV. By axis, it is first reached at 2.11 eV across c and 1.97 eV along c.", "Up to 9 eV, the mean ε₂, smoothed by 0.1 eV, has peaks of 21 at 3.3 eV, 17 at 3.9 eV and 12 at 4.7 eV.", "Light of 589 nm lies above the direct gap, so the index there is the real part of a complex one, which we haven't tested and which can change fast with the wavelength. The mean index rises by 0.4911 from 656 to 486 nm, for an Abbe number of 6.1, which doesn't count, since the crystal absorbs at or near those wavelengths.", "Sunlight (AM1.5G) offers 42.7 mA/cm² above the band gap of 1.14 eV, of which a film 500 nm thick on a mirror, with no reflection at its front, absorbs 13.7 by direct transitions. With only the radiative loss of a perfect absorber with that gap, a film's efficiency would be 10.4%. With so indirect a gap a real film also absorbs with a phonon's help, as silicon does, and could be far more efficient.", "The remaining notes are on the crystal's structure and ground state.", "The crystal lies 8 meV per atom above another structure of this formula, one from the Materials Project in space group P6_3mc.", "At its size, the gap in r²SCAN+rVV10 is typically 20 to 40% too narrow, by our tests, and can be under half the real one."]}, "run_times": {"this_property": ["HSE06 single point with band energies (3 atoms, 240 k-points, bands at 5 k-points): 25 s on 16 vCPUs (Intel Xeon).", "r²SCAN+rVV10 single point with independent-particle optics (3 atoms, 245 k-points, 29 bands, k·p interpolation between the k-points): 37 s on 4 vCPUs (Intel Xeon).", "r²SCAN+rVV10 single point with independent-particle optics (3 atoms, 245 k-points, 1 k-point for the optics, 7 empty bands): 12 s on 4 vCPUs (Intel Xeon).", "Together these used 9.9 vCPU-minutes."]}}